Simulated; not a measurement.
{"formula": "Ca4Pd3Zn", "space_group": "I4/mcm", "property": "orbital make-up of the electronic states", "method": {"name": "r²SCAN, with Löwdin's projections of the states", "program": "our DFT code", "known_error": "In our tests on 61 crystals, our DFT code and VASP agreed within 0.05 eV on a centre and 1 point on a share nine times in ten, but another choice of orbitals often changes a share by 10 to 60% of itself, and typically moves a centre by 0.1 eV, or by 0.3 for an early metal's d and 0.7 for a metal's p."}, "notes": ["Our DFT code projects the states on free atoms' orbitals, made orthogonal by Löwdin's method, and our own script averages over energy, so counts and shares are approximate.", "A shell's centre is the mean energy of the middle 80% of its filled states, over all its element's atoms, and its marks are the means around their 10% and 90% points. Its count includes its share of the bonds, so a formally empty shell has one too.", "In our tests against measurement (in arXiv:1505.05245 and arXiv:2007.11150), r²SCAN put the d states of Zn and Cd 1.6 to 3.2 eV too high.", "Energies are from the Fermi level, and states are counted down to −12 eV, or −17 for Zn 3d. A shell may have gaps between its marks, so its centre is a mean and needn't be a level. Weight in a distant band can pull a mark far out, and the centre too.", "Densities of states are of both spins, and are converged to about 5%, except beside narrow peaks and in dips. Those at the Fermi level are averaged over about 0.1 eV, so beside a steep edge they take in its tail.", "The empty d shell of Ca is projected on for the shares, and not for the counts.", "The d shell of Ca is wide enough to take in part of the neighbours' states, so its weight at the Fermi level can be too high."], "caution": "Some of these results are doubtful; see the notes after them.", "values": {"filled_shells": {"Pd 4d": {"electrons_per_atom": 9.7, "centre_eV": -3.01, "lower_mark_eV": -3.7, "upper_mark_eV": -2.4}, "Zn 3d": {"electrons_per_atom": 10.0, "centre_eV": -7.17, "lower_mark_eV": -7.4, "upper_mark_eV": -7.0}}, "states_at_the_fermi_level_per_eV_per_atom": 0.43, "mean_states_per_eV_per_atom_in_ranges_from_the_fermi_level": {"−1.5 to 0 eV": 0.34, "−0.3 to 0 eV": 0.36, "0 to 0.3 eV": 0.4, "0 to 1.5 eV": 0.64}, "shares_at_the_fermi_level_percent": {"Ca 3d": 42, "Pd 4d": 9, "the rest": 49}, "states_at_the_fermi_level_per_eV_per_atom_of_its_element": {"Ca 3d": 0.36, "Pd 4d": 0.1, "Zn 3d": 0.005}}, "structure": {"cell": {"a": 11.243, "c": 5.654}, "sites": [["Ca", "16k", 0.0839, 0.2206, 0], ["Pd", "4a", 0, 0, 0.25], ["Pd", "8h", 0.1416, 0.6416, 0], ["Zn", "4b", 0, 0.5, 0.25]], "relaxed_in": "r²SCAN", "starting_structure": "a calculated one from the Alexandria database"}, "ground_state": {"method": "r²SCAN", "program": "our DFT code", "energy_above_hull_meV_per_atom": 75, "magnetic_order": "none"}, "notes_on_the_results": {"notes": ["Within 1.5 eV of the Fermi level the density of states, per eV and atom and averaged over about 0.1 eV, is highest (1.02) at +1.30 eV. Within 1.5 eV of the Fermi level it is lowest (0.27) at −1.35 eV.", "The rest of the states lies in shells that aren't named, such as most elements' outer s, or in no orbital, as between the atoms. At the Fermi level it is so large that the named shells are a poor description. Most metals' empty p shells aren't projected on, so their neighbours' counts and shares take in part of that weight."]}, "run_times": {"this_property": ["Our DFT code, r²SCAN single point with density of states, 2 runs (16 atoms, 7×7×7 k-mesh, 13×13×13 k-mesh for the density of states): 1.7 to 2.0 min each on 16 vCPUs (Intel Xeon).", "Of these, the runs added for the analysis of the shells (methods run: r²SCAN) used 27 vCPU-minutes.", "Of these, the runs added for the analysis of the Fermi level (methods run: r²SCAN) used 32 vCPU-minutes.", "A calculation may also rest on runs that weren't added for it."]}}